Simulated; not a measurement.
{"formula": "Ba3Au4Ge4", "space_group": "Immm", "property": "electric field gradients and quadrupole couplings", "method": {"name": "r²SCAN", "program": "dft", "known_error": "These runs use's own PAW data, which differ from the ground state's."}, "notes": ["The gradients are for atoms at rest. Vzz is the tensor's principal value of largest size. A coupling is the size of eQVzz/h, for the isotope's tabulated quadrupole moment Q (Stone, IAEA, INDC(NDS)-0833, 2021). A site's number counts its element's sites in the structure's order.", "Spin–orbit coupling is left out, which can move the gradients at and beside Au. In our tests it moved some heavy elements' by next to nothing, and Bi's in Bi₂Se₃ by over half."], "caution": "Some of these results are doubtful; see the notes after them.", "values": {"sites": {"Ba1": {"Vzz_1e21_V_per_m2": -5.15, "asymmetry": 0.81, "isotope": "137Ba", "quadrupole_coupling_size_MHz": 29.4, "highest_NQR_line_MHz": 16.2}, "Ba2": {"Vzz_1e21_V_per_m2": 3.85, "asymmetry": 0.29, "isotope": "137Ba", "quadrupole_coupling_size_MHz": 22.0, "highest_NQR_line_MHz": 11.1}, "Au1": {"Vzz_1e21_V_per_m2": 1.46, "asymmetry": 0.34, "Vzz_axis": "along c", "isotope": "197Au", "quadrupole_coupling_size_MHz": 19.3, "highest_NQR_line_MHz": 9.83}, "Au2": {"Vzz_1e21_V_per_m2": 37.4, "asymmetry": 0.19, "Vzz_axis": "along b", "isotope": "197Au", "quadrupole_coupling_size_MHz": 495, "highest_NQR_line_MHz": 249}, "Ge1": {"Vzz_1e21_V_per_m2": -4.89, "asymmetry": 0.68, "isotope": "73Ge", "quadrupole_coupling_size_MHz": 23.2, "highest_NQR_line_MHz": 3.72}, "Ge2": {"Vzz_1e21_V_per_m2": 1.12, "asymmetry": 0.32, "isotope": "73Ge", "quadrupole_coupling_size_MHz": 5.29, "highest_NQR_line_MHz": 0.875}}}, "structure": {"cell": {"a": 4.591, "b": 4.741, "c": 25.899}, "sites": [["Ba", "2a", 0, 0, 0], ["Ba", "4j", 0.5, 0, 0.1494], ["Au", "4i", 0, 0, 0.2489], ["Au", "4j", 0.5, 0, 0.4026], ["Ge", "4i", 0, 0, 0.4516], ["Ge", "4j", 0.5, 0, 0.3005]], "relaxed_in": "r²SCAN", "starting_structure": "a calculated one from the Open Quantum Materials Database"}, "ground_state": {"method": "r²SCAN", "program": "dft", "energy_above_hull_meV_per_atom": 21, "magnetic_order": "none"}, "notes_on_the_results": {"notes": ["At Au1, a coarser mesh of k-points changes the gradient by 16%.", "By Löwdin's projections in the DFT code, Au1's d orbitals hold 9.61 electrons, and dxy + dx²−y² − (dxz + dyz)/2 − dz² is 0.00, with z along the axis of Vzz; Au2's d orbitals hold 9.62 electrons, and dxy + dx²−y² − (dxz + dyz)/2 − dz² is −0.05, with z along the axis of Vzz. These counts move charge from anions to cations, so they compare only between sites with like neighbours, and to about 0.03 electron. A positive imbalance makes Vzz more positive, but uneven p orbitals, which aren't counted, often outweigh it.", "The gradient at Au1 and Au2 is less sure than the known error says. Those of linear gold(I) were 11 to 38% too small, and those of square-planar gold(III) up to 1.9 mm/s off, most of all where the measured one is near zero.", "At Ba1, Ba2, Ge1 and Ge2, a coarser mesh of k-points may change the gradient by up to a quarter, or by 0.04 × 10²¹ V/m² where it is small.", "Where the asymmetry is near 1, Vzz's sign and axis say little."]}, "run_times": {"this_property": ["r²SCAN single point with electric field gradients (11 atoms, 675 k-points): 59 s on 4 vCPUs (Intel Xeon).", "r²SCAN single point with electric field gradients on a coarser k-mesh as a check (11 atoms, 324 k-points): 27 s on 4 vCPUs (Intel Xeon).", "r²SCAN single point (11 atoms, 324 k-points): 76 s on 4 vCPUs (Intel Xeon).", "Together these used 11 vCPU-minutes."]}}